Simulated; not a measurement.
{"formula": "MgMnSb2S4Br2", "space_group": "C2/m", "property": "magnetic ordering temperature, exchange couplings and magnons", "method": {"name": "r²SCAN+rVV10 fit to collinear orders' energies, with a classical Monte Carlo", "program": "The DFT code and UppASD 6.0.2", "known_error": "On insulators in our tests, it came within a quarter of the measured ordering temperature for 8 of 17, and was mostly too high."}, "notes": ["The couplings are from the energies of collinear orders, with the relaxed crystal held. 14 runs were made, in cells of up to 40 atoms. The k-meshes have 12 to 24 points.", "The Curie–Weiss temperature is much rougher than an ordering temperature, and can have the wrong sign where couplings compete.", "A coupling's neighbours are the number of such pairs that an atom of its first site has, on average.", "With the same couplings, quantum spins S would have mean-field and Curie–Weiss temperatures (S + 1)/S times as large as these classical ones.", "For Cr, Mn, Fe and Ni, r²SCAN's couplings are about 1.2 to 2.2 times too strong (judging by Alaei et al., arXiv:2504.15764). Classical spins order too low, which partly hides that in the temperature.", "The values leave out spin–orbit coupling.", "The remaining notes are on the crystal's structure and ground state.", "A non-collinear magnetic order, of which none was calculated, may be lower.", "Without a U, the gap in r²SCAN+rVV10 of a compound with moments on an open d shell can be several times too narrow.", "r²SCAN+rVV10 can choose the wrong magnetic order, or give one to a crystal that really has none."], "caution": "Some of these results are doubtful; see the notes after them.", "structure": {"cell": {"a": 12.587, "b": 3.834, "c": 9.543, "beta": 91.45}, "sites": [["Mg", "2a", 0, 0, 0], ["Mn", "2c", 0, 0, 0.5], ["Sb", "4i", 0.2906, 0, 0.6907], ["S", "4i", 0.0738, 0, 0.2592], ["S", "4i", 0.3609, 0, 0.4495], ["Br", "4i", 0.3668, 0, 0.0669]], "relaxed_in": "r²SCAN+rVV10", "starting_structure": "a calculated one from the Open Quantum Materials Database"}, "values": {"neel_temperature_K": 34, "mean_field_temperature_K": 63, "curie_weiss_temperature_K": -49, "model_keeps_the_order": true, "magnon_bandwidth_meV": 9.6, "fastest_magnon_speed_km_per_s": 5.5, "mean_spins_with_what_they_induce_μB": {"Mn": 5.0}, "chief_couplings": [{"pair": "Mn–Mn", "distance_Å": 3.83, "neighbours": 2, "spins": "parallel", "J_meV": -2.67}, {"pair": "Mn–Mn", "distance_Å": 6.58, "neighbours": 4, "spins": "opposed", "J_meV": -3.62}, {"pair": "Mn–Mn", "distance_Å": 7.67, "neighbours": 2, "spins": "parallel", "J_meV": 3.6}]}, "ground_state": {"method": "r²SCAN+rVV10", "program": "dft", "energy_above_hull_meV_per_atom": 0, "magnetic_order": "antiferromagnetic"}, "notes_on_the_results": {"notes": ["They are fitted to E = −Σ J e·e over pairs of unit vectors, so a positive J favours parallel spins. There are 4 couplings, out to 9.5 Å, which take in those of longer bonds. Of the couplings, 1 is too small to tell from none, and taken as none. The fit misses the energies by 0.69 meV per spin, where those energies span 16 meV per spin. So large a misfit could hide weak couplings that matter, so the results are rough.", "All of one atom's couplings add up to: Mn +16.4 meV. In such a sum each counts as positive where it favours this order. In the model, parallel spins lie 14 meV per spin above this order, with the structure held.", "In the model this order is stable against every small turn, so no spiral, canting or other order lies lower.", "In one direction its order has next to no stiffness, since its layers or chains are hardly coupled or since couplings cancel, and a lone layer or chain of such spins never quite orders. So the Monte Carlo's figure is only an estimate: the temperature at which the order spreads across the finite sample that was simulated, or across one of its layers. Whether and where the real crystal orders would depend on its anisotropy and on quantum fluctuations, which are left out.", "The magnons are from linear spin-wave theory without anisotropy. The long waves' speed in the slowest direction couldn't be settled."]}, "run_times": {"this_property": ["r²SCAN+rVV10 single point, 14 runs (spin-polarised): from 5 s (20 atoms, 20 k-points) to 22 s (40 atoms, 12 k-points) on 16 vCPUs, summing to 2.8 min.", "UppASD, classical Heisenberg Monte Carlo temperature scan with the model's ground state and spin waves (2 spins and 8 couplings per cell, supercells of some thousands of spins): 17 s on 16 vCPUs (AMD EPYC).", "Together these used 49 vCPU-minutes."]}}